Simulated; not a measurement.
{"material": "amorphous Ge₂₇Te₃₈Se₃₅", "nominal_atomic_percent": {"Ge": 27.0, "Se": 35.0, "Te": 38.0}, "how_its_cells_were_made": "A learned potential (a NEP) cooled 6 melts of about 100 atoms (starting temperature 1200 K) at 0.7 K/ps, under 0.3 GPa, and another, PET-MAD, annealed them. VASP, in r²SCAN+rVV10 without spin, then relaxed each glass's atoms and volume at 0 K. The melts were cooled under a load, which was chosen to bring six trial glasses near their measured densities. So fast a quench leaves more disorder than a real glass has, and the composition may really crystallise or unmix.", "cell": "Number 3 of 6. One cell's values scatter about the glass's.", "atoms_in_the_cell": {"Ge": 27, "Se": 35, "Te": 38}, "structure": {"method": "A learned potential's quench, last relaxed in r²SCAN+rVV10 by our DFT code.", "cubic_cell_side_angstrom": 14.824, "positions_angstrom": {"Ge": [[11.71, 9.38, 7.39], [2.73, 3.44, 8.39], [1.14, 0.82, 11.91], [14.37, 3.81, 13.31], [6.48, 10.22, 7.27], [5.51, 14.55, 3.17], [3.83, 9.9, 0.99], [12.02, 9.88, 14.16], [1.78, 13.08, 0.55], [7.34, 13.97, 0.25], [5.29, 6.32, 1.44], [9.53, 0.15, 12.45], [12.74, 6.74, 14.37], [3.67, 11.29, 3.99], [3.9, 2.68, 1.6], [11.85, 6.88, 4.74], [11.51, 11.34, 12.06], [9.71, 6.04, 12.62], [2.24, 10.64, 12.55], [6.7, 5.05, 14.73], [9.02, 0.23, 3.22], [0.06, 4.85, 1.83], [10.58, 12.65, 1.07], [8.48, 6.21, 2.89], [9.31, 9.26, 10.44], [0.07, 1.21, 0.81], [6.84, 7.18, 5.93]], "Se": [[3.66, 7.64, 0.29], [10.34, 7.18, 10.5], [0.49, 3.05, 11.29], [12.33, 4.57, 4.55], [11.09, 7.12, 6.99], [3.66, 13.63, 4.44], [6.88, 7.83, 2.36], [11.16, 14.12, 2.82], [4.24, 11.11, 13.79], [7.72, 5.21, 4.92], [3.97, 4.94, 2.82], [5.45, 10.61, 2.59], [5.5, 2.02, 3.41], [0.51, 11.82, 13.64], [13.1, 2.1, 14.35], [14.27, 14.19, 11.27], [8.75, 4.59, 1.19], [1.26, 4.81, 14.6], [8.37, 1.09, 1.09], [13.04, 5.52, 12.34], [14.09, 8.68, 14.52], [11.91, 10.79, 1.56], [4.16, 3.65, 6.47], [10.13, 10.63, 8.7], [9.12, 10.66, 12.32], [10.24, 7.75, 3.21], [1.99, 0.92, 14.18], [14.37, 13.83, 1.46], [10.6, 7.81, 14.32], [12.6, 5.37, 1.46], [8.35, 11.92, 0.9], [5.07, 13.93, 0.91], [7.85, 9.33, 5.57], [7.43, 13.55, 4.18], [7.3, 14.15, 12.73]], "Te": [[3.85, 7.17, 11.58], [12.73, 0.11, 6.34], [2.95, 11.67, 10.17], [1.41, 8.21, 12.18], [9.41, 2.37, 4.62], [1.36, 12.65, 7.07], [10.15, 3.36, 10.3], [6.57, 12.73, 8.09], [11.52, 13.6, 13.64], [1.34, 5.66, 8.61], [1.1, 6.72, 3.35], [13.99, 9.02, 8.57], [11.62, 10.86, 5.25], [0.94, 1.56, 7.94], [13.72, 3.42, 8.03], [5.46, 2.94, 14.15], [12.39, 1.37, 10.51], [10.49, 13.13, 6.34], [3.75, 7.02, 8.81], [3.46, 0.39, 10.74], [14.54, 4.98, 5.9], [4.26, 7.35, 5.23], [3.79, 9.82, 6.39], [7.04, 1.95, 8.72], [1.67, 10.62, 2.37], [9.65, 2.78, 12.9], [10.4, 14.31, 10.08], [14.5, 11.67, 9.05], [5.77, 11.88, 10.57], [0.41, 2.55, 3.02], [9.48, 1.38, 7.17], [4.21, 3.04, 10.56], [7.17, 6.79, 12.84], [7.49, 6.44, 8.32], [14.57, 13.52, 4.96], [6.69, 8.78, 9.62], [13.8, 8.43, 3.88], [5.08, 1.31, 6.91]]}}, "density": {"method": "The volume that VASP's r²SCAN+rVV10 gave after the learned potential's quench.", "known_error": "It was about 4% under the measured density in 32 chalcogenide glasses and films.", "g_per_cm3": 4.88}, "thermal_conductivity": {"method": "Calculated by the harmonic theory of Allen and Feldman, in r²SCAN+rVV10 without spin, by our plane-wave PAW DFT code. That relaxed the cell's atoms again at its volume, to 0.003 eV/Å, and found its force constants by perturbation theory, at 300 eV and Γ. They were interpolated to 4×4×4 wavevectors. The long-ranged forces of the Born charges are left out in this cell, where the filled and empty levels at that k-point, which may be a defect's, lie within 0.5 eV, and the levels there are smeared by 0.05 eV. A mode's diffusivity sums its couplings to the others by the heat flux, and we gave that sum's delta function a Gaussian's standard deviation of 0.33 meV, which is four spacings of the lower half of the modes. The modes have Bose–Einstein statistics, and the structure is frozen at every temperature. Anharmonicity, the long free paths of sound waves, any electrons' heat and a film's interfaces are left out.", "known_error": "It usually reads low, and it failed its check on changes. For about 35 chalcogenide glasses and films at room temperature, it gave a median of about 0.75 of the measured value, and 0.6 to 1.15 for eight in ten. Most bulk selenides read about 0.7, as did Ge₂Sb₂Te₅, the best-measured film, while one laboratory's films and two Te-rich glasses mostly read high. It followed the changes among bulk Ge–Ga–Se glasses, but among like tellurides it did worse than assuming none. Other temperatures are unchecked, and many such glasses soften or crystallise below 600 K.", "at_300_k_w_per_m_k": 0.126, "along_x_y_and_z_at_300_k_w_per_m_k": [0.113, 0.134, 0.132], "by_temperature_w_per_m_k": {"100 K": 0.118, "150 K": 0.123, "200 K": 0.125, "250 K": 0.126, "300 K": 0.126, "400 K": 0.127, "500 K": 0.127, "600 K": 0.127}}, "run_times": ["r²SCAN+rVV10 relaxation, perturbation theory and Allen–Feldman sums in our DFT code (100 atoms): 2,583 s on 16 vCPUs (AMD EPYC)."]}